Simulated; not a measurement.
{"step": "SiHI2* → SiI2* + H*", "face": "Mo₅Si₃(110)", "about": "Part of a network of reactions for the thermal atomic layer deposition of Mo5Si3 on itself. The slab was cut from the crystal at rev-vdW-DF2's lattice (a = 9.661, c = 4.905 Å), and is 6.8 Å thick, with its lowest 39% of atoms held and Si outermost. In rev-vdW-DF2 it had the lowest surface energy of 18 endings of 3 low-index faces that aren't polar, each in its smallest cell, at chemical potentials midway between those of the film's equilibria with its two neighbouring solids. In rev-vdW-DF2's tests of this slab with Cl, CO and an adatom, a finer k-mesh than the energies' moved an energy of adsorption by up to 0.01 eV (0.7%), a wider cell (where the site was the same) by 0.010 eV (0.5%), and more held layers by 0.11 eV (5.8%), where the percentages are of those energies' mean size.", "method": "Plane-wave PAW DFT in our DFT code. rev-vdW-DF2 made the structures and vibrations, from starts that learned potentials proposed, and r²SCAN+rVV10, optB88-vdW and RPBE are single points on those structures. optB88-vdW is close kin to rev-vdW-DF2, so their agreement shows little, and RPBE has no dispersion, so it binds large fragments too weakly. A star marks what is adsorbed. Each fragment is alone in its cell on a clean face, where a film that grows is crowded and rough. Energies are electronic, with no zero-point energy unless they say so. The slab is Mo30Si24, with its lowest 21 atoms held, in a cell of 1.01 nm² by 22.5 Å, with a dipole correction. Its k-mesh is 2×2 shifted for structures and 3×3 for energies, which are extrapolated from a Gaussian smearing of 0.2 eV. Each energy had a search for lower electronic states. rev-vdW-DF2's also tested for a magnet, and the other methods have spin only where it found one. Wavenumbers are with the slab held still, so by the reduced mass the stretch of a bond to one of its atoms is too low, by up to about half where that atom is much the lighter. Reactants and products are each at their lowest found, and apart, from runs that aren't among those timed here. Atoms count as bonded within 1.22 times the sum of their covalent radii plus 0.1 Å, and hollows of different stacking aren't told apart.", "search": "The learned potential PET-MAD began 18 scans and 40 guesses with the bonds half made, and refined the lowest, which it also tried at 24 other places. Another learned potential climbed from 32 copies of the lowest tops. DFT tried 1 of the lowest paths, and a lower one may exist. Moves between sites and conformers are taken to be faster than the step. One calculator jumped between all these structures, which is the likely cause of any warning on its trajectory's energy.", "known_errors": ["Against 15 barriers of small molecules on Ru, Rh, Ir and NiAl, derived from measurements (three are those of functionals that match molecular beams, one of them RPBE), the mean absolute error was 0.41 eV (46% of the mean size) in rev-vdW-DF2, 0.50 (55%) in r²SCAN+rVV10, 0.35 (39%) in optB88-vdW and 0.16 (18%) in RPBE. On average rev-vdW-DF2 put the 7 from the gas 0.56 eV (77%) too low, the 5 splittings on the surface 0.29 eV (31%) too low and the 3 recombinations 0.28 eV (22%) too high. In rev-vdW-DF2, 29 differences between them of over 0.2 eV (0.87 on average) were 58% off, and 86% had the right sign. So rev-vdW-DF2 missed our pass mark (0.2 eV and 25%, with differences under 50% off and 85% right in sign). RPBE met it. Trends between faces are barely tested. No measured case had a halogen, a precursor or a large ligand, or was on Mo or a silicide.", "A random 162 steps were searched again on PET-MAD alone, about three times as hard and from another seed. In rev-vdW-DF2 its top was over 0.1 eV lower (about 14% of a typical barrier) in 24, and that much higher in 11. Only 10 of the lower ones were converged saddles that lead to the products, and those were at most 0.5 eV lower.", "As a test of the program alone, VASP made r²SCAN+rVV10 single points on the same structures for 1099 steps of smaller fragments without spin. Its barriers differed from our DFT code's by a mean 0.004 eV (0.6% of their mean size), and by at most 0.03."], "outcome": "The top is a saddle that was converged on DFT's forces, with a negative curvature along its mode. DFT relaxations from its two sides gave the structures before and after it. Those could stop at 0.05 eV/Å, so either may be a shelf and no true minimum.", "top_above_the_reactants_eV": {"rev-vdW-DF2": 0.65, "r²SCAN+rVV10": 0.69, "optB88-vdW": 0.65, "RPBE": 0.68, "range": "0.04 eV, 6% of their mean size (0.04 eV without RPBE)"}, "reaction_energy_eV": {"rev-vdW-DF2": -0.18, "r²SCAN+rVV10": -0.18, "optB88-vdW": -0.18, "RPBE": -0.16, "range": "0.02 eV, 11% of their mean size (0.00 eV without RPBE)", "signs": "agree"}, "rates": {"about": "By transition-state theory, at kT/h over the highest in free energy of the top and the two sides, with no tunnelling, diffusion or count of equivalent paths. Where two fragments meet, a constant is per site, and is to be multiplied by both coverages. The adsorbate's atoms vibrate harmonically on a rigid slab, with imaginary modes and those under 50 cm⁻¹ raised to that, which understates the entropy of what is loosely bound.", "°C": [200, 300, 400], "forward": {"rev-vdW-DF2_zero_point_change_to_the_top_eV": -0.06, "rev-vdW-DF2_prefactor_over_the_top_at_300_°C_per_s": "1.2e+13", "log10_rate_constant_per_s": {"rev-vdW-DF2": [6.6, 7.8, 8.6], "r²SCAN+rVV10": [6.2, 7.5, 8.4], "optB88-vdW": [6.7, 7.9, 8.7], "RPBE": [6.3, 7.6, 8.4], "range": [0.5, 0.4, 0.3], "range_without_RPBE": [0.5, 0.4, 0.3]}}, "backward": {"rev-vdW-DF2_zero_point_change_to_the_top_eV": -0.03, "rev-vdW-DF2_prefactor_over_the_top_at_300_°C_per_s": "9.7e+12", "log10_rate_constant_per_s": {"rev-vdW-DF2": [4.4, 5.9, 7.0], "r²SCAN+rVV10": [4.0, 5.6, 6.7], "optB88-vdW": [4.4, 6.0, 7.1], "RPBE": [4.3, 5.9, 7.0], "range": [0.4, 0.4, 0.4], "range_without_RPBE": [0.4, 0.4, 0.4]}}}, "in_rev-vdW-DF2": {"apart": {"SiHI2*": "Si to 2 Mo; H to 1 Mo", "H*": "H to 2 Mo", "SiI2*": "Si to 2 Mo"}, "along_the_path": {"before": {"eV_against_the_top_on_the_structures_mesh": -0.62, "parting_Si2–H3_Å": 1.64, "bonded": "Si to 2 Mo; H to 1 Mo"}, "top": {"eV_against_the_top_on_the_structures_mesh": 0.0, "parting_Si2–H3_Å": 2.77, "bonded": "Si to 2 Mo; H to 1 Si"}, "after": {"eV_against_the_top_on_the_structures_mesh": -0.49, "parting_Si2–H3_Å": 3.74, "bonded": "Si to 2 Mo; H to 1 Si"}}, "at_the_top": {"bonds_to_the_slab_Å": {"Si2–Mo(s)": [2.48, 2.51], "H3–Si(s)": [1.54]}, "own_bonds_Å": {"I1–Si2": 2.52, "Si2–I4": 2.51}, "bader_charge_e": -0.82, "bader_charges_e": {"I1": -0.45, "Si2": 0.64, "H3": -0.55, "I4": -0.46}, "work_function_eV": {"clean": 4.92, "with_it": 5.28}, "d_band_centre_of_the_bonded_atoms_when_clean_eV": -0.32, "largest_move_of_a_slab_atom_Å": 0.18, "wavenumbers_cm-1": "629i 19 27 31 57 64 115 225 317 391 583 1847", "structure_Å": "I1 0.00 0.00 2.78; Si2 1.46 -1.32 1.20; H3 2.34 1.31 1.09; I4 2.92 -2.70 2.70; Mo(s) 2.39 -0.18 -0.84; Mo(s) 0.48 -2.22 -0.89; Si(s) 2.87 2.29 0.04"}}, "run_times": ["a search for a fragment's poses with the learned potential PET-MAD (58 atoms): 479 s on 16 vCPUs (Intel Xeon).", "a search for a step's saddles with the learned potential PET-MAD (58 atoms): 1,268 s on 16 vCPUs (AMD EPYC).", "rev-vdW-DF2 search for a saddle and its ends in our DFT code, with the learned potential PET-MAD choosing the steps (58 atoms): 399 s on 16 vCPUs (Intel Xeon).", "rev-vdW-DF2 relaxation of a slab in our DFT code (54 atoms): 20 s on 16 vCPUs (AMD EPYC).", "rev-vdW-DF2 single point on a slab in our DFT code, with a search for lower electronic states, 3 runs (54 to 58 atoms): 14 to 210 s each on 16 vCPUs (AMD EPYC, Intel Xeon).", "r²SCAN+rVV10 single point on a slab in our DFT code, with a search for lower electronic states, 2 runs (54 to 58 atoms): 78 to 105 s each on 16 vCPUs (AMD EPYC, Intel Xeon).", "optB88-vdW single point on a slab in our DFT code, with a search for lower electronic states, 2 runs (54 to 58 atoms): 19 to 28 s each on 16 vCPUs (AMD EPYC).", "RPBE single point on a slab in our DFT code, with a search for lower electronic states, 2 runs (54 to 58 atoms): 16 to 52 s each on 16 vCPUs (AMD EPYC, Intel Xeon).", "searches for saddles and their ends with a learned potential, and not DFT (58 atoms): 25 s on one shared H100.", "rev-vdW-DF2 force constants of an adsorbate by finite differences in our DFT code (58 atoms): 268 s on 16 vCPUs (Intel Xeon)."]}